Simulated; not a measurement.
{"formula": "Mo12NiAl3", "space_group": "Pmmm", "property": "relaxed structure and formation energy", "method": {"name": "r²SCAN", "program": "dft", "known_error": "On alloys and other crystals with few anions or none in our tests, it missed measured formation enthalpies by 0.05 eV per atom and volumes by 1.5% on average. Its competing phases and elements may have used any of our builds. Put on one zero, their energies agreed within 0.13 meV per atom in nine of ten, but about one magnetic run in fifty ended in another state."}, "notes": ["A learned potential took the relaxation's first steps, and DFT finished it. No distortion of lower symmetry was looked for, except any that an order of spins or orbitals brings, so the crystal may be unstable against one.", "The hull is built from a list of measured and predicted phases of these elements, in the same method. Most of those were relaxed by a learned potential and then loosely by DFT, which in a few left the potential's cell as it was.", "In our tests the cohesive energies of 22 transition metals missed by 0.4 eV per atom on average, and a compound carries its elements' errors in proportion.", "The states at the Fermi level are averaged over about 0.1 eV.", "A label such as Mo1 counts that element's sites, in the structure's order.", "The formation energy is relative to bcc Mo, ferromagnetic fcc Ni and fcc Al.", "Our list of phases has no other structure of this formula, so none was compared.", "The relaxed crystal is itself among the listed phases, one from the Materials Project."], "values": {"formation_energy_eV_per_atom": -0.166, "energy_above_hull_meV_per_atom": 46, "cohesive_energy_eV_per_atom": 5.35, "band_gap_eV": 0.0, "states_at_fermi_level_per_eV_per_atom": 0.5, "unenhanced_sommerfeld_coefficient_mJ_per_K2_per_mol_of_atoms": 1.19, "density_g_per_cm3": 8.97, "volume_Å3_per_atom": 14.94, "magnetic_order": "none", "dimensions_of_bonding": 3, "is_polar": false, "nearest_neighbours_Å": {"Mo–Mo": 2.45, "Mo–Ni": 2.73, "Mo–Al": 2.75}, "neighbours": {"Mo1 and Mo3": "10 Mo (2 at 2.45 to 2.48 and 8 at 2.99 to 3.01 Å), 2 Al at 2.75 Å and 2 Ni at 2.75 to 2.76 Å", "Mo2 and Mo4": "10 Mo (2 at 2.45 to 2.48 and 8 at 3.02 to 3.04 Å) and 4 Al at 2.75 to 2.76 Å", "Mo5": "10 Mo (2 at 2.46 and 8 at 2.99 to 3.04 Å), 1 Ni at 2.73 Å and 3 Al (2 at 2.75 and 1 at 2.78 Å)", "Ni": "12 Mo (4 at 2.73, 4 at 2.75 and 4 at 2.76 Å) [icosahedron]", "Al1 and Al2": "12 Mo at 2.75 to 2.78 Å [icosahedron]"}, "lowest_mixture_of_other_formulas": [{"formula": "Mo3Al", "space_group": "Pm-3n", "share_of_atoms": 0.5, "formation_energy_eV_per_atom": -0.257, "structure_is_from": "the Materials Project"}, {"formula": "Mo", "share_of_atoms": 0.375}, {"formula": "NiAl", "space_group": "Pm-3m", "share_of_atoms": 0.125, "formation_energy_eV_per_atom": -0.676, "structure_is_from": "the Materials Project"}], "energy_above_that_mixture_meV_per_atom": 46}, "structure": {"cell": {"a": 4.928, "b": 4.921, "c": 9.86}, "sites": [["Mo", "2i", 0.2484, 0, 0], ["Mo", "2j", 0.2515, 0, 0.5], ["Mo", "2r", 0, 0.5, 0.1243], ["Mo", "2r", 0, 0.5, 0.3747], ["Mo", "4v", 0.5, 0.2495, 0.2468], ["Ni", "1f", 0.5, 0.5, 0], ["Al", "1h", 0.5, 0.5, 0.5], ["Al", "2q", 0, 0, 0.2495]], "relaxed_in": "r²SCAN", "before_relaxation": {"source": "a calculated one from the Materials Project", "space_group": "Pmmm", "cell": {"a": 4.966, "b": 4.967, "c": 9.952}, "sites": [["Mo", "2i", 0.2499, 0, 0], ["Mo", "2j", 0.2525, 0, 0.5], ["Mo", "2r", 0, 0.5, 0.1234], ["Mo", "2r", 0, 0.5, 0.3755], ["Mo", "4v", 0.5, 0.2498, 0.248], ["Ni", "1f", 0.5, 0.5, 0], ["Al", "1h", 0.5, 0.5, 0.5], ["Al", "2q", 0, 0, 0.2495]]}}, "notes_on_the_results": {"notes": ["No lower state came from starting with parallel or opposed spins."]}, "run_times": {"relaxation_and_ground_state": ["The learned potential PET-OMat, first guess at the structure, which DFT may not use (16 atoms): 11 s on 4 vCPUs (AMD EPYC).", "r²SCAN single point, 4 runs (16 atoms): from 14 s (144 k-points, light settings) to 50 s (48 k-points, spin-polarised) on 4 vCPUs (Intel Xeon), summing to 1.7 min.", "r²SCAN single point, 9 runs: from 10 s (16 atoms, 144 k-points, spin-polarised, light settings) to 52 s (32 atoms, 72 k-points, spin-polarised, light settings) on 16 vCPUs, summing to 4.0 min.", "r²SCAN relaxation (16 atoms, 180 k-points, 5 steps): 12 s on 16 vCPUs (AMD EPYC).", "r²SCAN single point with band energies (16 atoms, 180 k-points, bands at 195 k-points): 41 s on 16 vCPUs (Intel Xeon).", "Together these used 85 vCPU-minutes."]}}